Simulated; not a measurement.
{"formula": "Zr2Pt2GaBi", "space_group": "I-42d", "property": "lattice thermal conductivity", "of": {"temperature_K": 600}, "method": {"name": "the phonons' Boltzmann equation with three-phonon, four-phonon and isotope scattering, and wave-like tunnelling between branches, on forces from r²SCAN", "program": "The DFT code, phono3py 4.13 and FourPhonon 1.3, with our own scripts for the force constants", "known_error": "In our test of r²SCAN near 300 K on 44 crystals that are bonded in three dimensions, it lay typically 13% above single crystals' measured values and 50% above polycrystals', and one in ten was off by a factor of 2."}, "notes": ["The crystal is taken as perfectly ordered, and any mixing of its elements on one kind of site, as in a solid solution, would usually lower the conductivity, and greatly if their masses differ widely.", "The conductivity is a mean over directions, for the perfect lattice as it is at 0 K, whether or not that survives to this temperature.", "The force constants were fitted to the forces in 118 randomly displaced supercells, with Born charges found by perturbation theory with r²SCAN.", "The strongest bonds set the cubic forces' share, which says little of a loosely held atom.", "The carriers' medians are weighted by the heat that each mode carries, and that of the free path needn't be the product of the other two. These medians follow whichever modes still carry the heat, so more scattering can raise them.", "Branches are counted from the lowest at each wavevector.", "The phonons' mesh has 810 wavevectors, and a listed mode's share of the heat is that of all its equivalent wavevectors together. The modes nearest Γ also stand for the longer waves that the mesh misses, so their shares, and those of the lowest frequencies, depend on the mesh.", "Tunnelling between branches is in the conductivity, and is left out of the shares of the heat and of the medians.", "Wavevectors q are in the reciprocal axes of the conventional cell.", "The vibrations are calculated without spin–orbit coupling, which can shift them with such heavy atoms.", "The remaining notes are on the crystal's structure and ground state.", "In an intermetallic compound, boride, carbide or silicide of a transition metal, the gap in r²SCAN can be too wide as well as too narrow.", "With spin–orbit coupling a gap in r²SCAN is usually too narrow, so it needn't be nearer the real one than the gap without."], "structure": {"cell": {"a": 6.359, "c": 12.672}, "sites": [["Zr", "8c", 0, 0, 0.2442], ["Pt", "8d", 0.2343, 0.25, 0.125], ["Ga", "4a", 0, 0, 0], ["Bi", "4b", 0, 0, 0.5]], "relaxed_in": "r²SCAN", "starting_structure": "a calculated one from the Open Quantum Materials Database"}, "values": {"conductivity_W_per_m_K": 4.3, "conductivity_by_axis_W_per_m_K": {"a": 4.3, "b": 4.3, "c": 4.1}, "isotopically_pure_conductivity_W_per_m_K": 4.3, "conductivity_in_100_nm_grains_W_per_m_K": 2.7, "conductivity_by_axis_within_one_100_nm_grain_W_per_m_K": {"a": 2.8, "b": 2.8, "c": 2.5}, "frequency_below_which_heat_is_carried_in_100_nm_grains_cm-1": {"50%": 55, "90%": 106}, "percent_of_heat_by_the_lowest_three_branches_in_100_nm_grains": 71, "lattice_thermal_diffusivity_mm2_per_s": 2.2, "isochoric_heat_capacity_MJ_per_m3_K": 1.92, "heat_carriers": {"median_free_path_nm": 50, "median_speed_km_per_s": 2.2, "median_lifetime_ps": 17, "percent_of_heat_capacity_that_carries_half_the_heat": 0.81}, "frequency_below_which_heat_is_carried_cm-1": {"50%": 43, "90%": 92}, "percent_of_heat_by_frequency_cm-1": {"0 to 20": 13, "20 to 40": 32, "40 to 60": 28, "60 to 80": 13, "80 to 100": 8, "100 to 120": 2, "over 120": 5}, "percent_of_heat_by_branch": {"1": 27, "2": 22, "3": 33, "4": 2, "5": 3, "6": 1, "7 to 36": 12}, "modes_that_carry_the_most_heat": [{"branch": 3, "at": "q = (1/9, 0, 0)", "equivalent_wavevectors": 4, "frequency_cm-1": 25, "speed_km_per_s": 4.2, "lifetime_ps": 86, "percent_of_heat": 5.7}, {"branch": 3, "at": "q = (1/9, 0, 1/5)", "equivalent_wavevectors": 8, "frequency_cm-1": 34, "speed_km_per_s": 4.2, "lifetime_ps": 38, "percent_of_heat": 4.2}, {"branch": 3, "at": "q = (0, 0, 1/5)", "equivalent_wavevectors": 2, "frequency_cm-1": 22, "speed_km_per_s": 4.2, "lifetime_ps": 130, "percent_of_heat": 3.7}, {"branch": 1, "at": "q = (1/9, 0, 1/5)", "equivalent_wavevectors": 8, "frequency_cm-1": 16, "speed_km_per_s": 2.1, "lifetime_ps": 99, "percent_of_heat": 2.7}, {"branch": 3, "at": "q = (1/9, 1/9, 1/5)", "equivalent_wavevectors": 8, "frequency_cm-1": 43, "speed_km_per_s": 4.2, "lifetime_ps": 25, "percent_of_heat": 2.4}, {"branch": 2, "at": "q = (1/9, 0, 0)", "equivalent_wavevectors": 4, "frequency_cm-1": 14, "speed_km_per_s": 2.4, "lifetime_ps": 94, "percent_of_heat": 2.1}, {"branch": 3, "at": "q = (1/9, 1/9, 0)", "equivalent_wavevectors": 4, "frequency_cm-1": 36, "speed_km_per_s": 4.2, "lifetime_ps": 36, "percent_of_heat": 2.1}, {"branch": 1, "at": "q = (1/9, 0, 0)", "equivalent_wavevectors": 4, "frequency_cm-1": 14, "speed_km_per_s": 2.4, "lifetime_ps": 92, "percent_of_heat": 2.0}], "heat_capacity_weighted_anharmonic_linewidth_percent_of_frequency": 1.2, "cubic_forces_at_classical_thermal_displacements_percent_of_harmonic": 20, "four_phonon_percent_of_heat_carrying_phonons_scattering": 6, "tunnelling_percent_of_conductivity": 5}, "ground_state": {"method": "r²SCAN", "program": "dft", "energy_above_hull_meV_per_atom": 0, "magnetic_order": "none"}, "notes_on_the_results": {"notes": ["The conductivity would be 7% higher without four-phonon scattering, and 1% lower in the relaxation-time approximation.", "Our own correction for the longest sound waves, which phono3py's mesh samples poorly, gives 12% of the conductivity.", "The grains' walls are taken to scatter every phonon. The conductivity in grains includes 0.19 W/(m K) of tunnelling, which was calculated again with the walls' scattering added to the modes' widths. The values by axis within one grain include tunnelling.", "Tunnelling isn't calculated again for the mean values without four-phonon scattering and with one isotope of each element, but is held at 0.19 W/(m K).", "By the fitted force constants, the lowest optical mode at Γ is 82 cm⁻¹, moving the atoms mostly perpendicular to c, with 52% of its kinetic energy on Bi and 37% on Pt; and the lowest mode of the waves that double the cell, at the zone-boundary point q = (0, 0, 1), is 57 cm⁻¹, moving the atoms mostly perpendicular to c, with 47% of its kinetic energy on Pt, 36% on Bi and 14% on Zr. A mode can be low because its atoms are heavy, so these shares needn't show which atom is held most loosely.", "A separate calculation of its harmonic spectrum, by frozen waves, found no imaginary mode at its own wavevectors."]}, "run_times": {"this_property": ["Drawing of randomly displaced supercells: 2 s on 4 vCPUs (AMD EPYC).", "r²SCAN single point, 112 runs: from 11 s (36 atoms, 12 k-points) to 46 s (60 atoms, 16 k-points) on 16 vCPUs, summing to 41 min.", "r²SCAN single point, 10 runs (36 atoms, 9 k-points): 27 to 48 s each on 4 vCPUs (AMD EPYC), summing to 5.2 min.", "r²SCAN DFPT permittivity and Born charges with their ground state (12 atoms, 5×5×5 k-mesh, further k-points of its own for the field's response): 46 s on 16 vCPUs (AMD EPYC).", "phono3py and FourPhonon, phonon Boltzmann transport with three-phonon scattering and randomly sampled four-phonon processes, after a fit of force constants to given forces (12 atoms, 810 three-phonon q-points): 11 min on 16 vCPUs (AMD EPYC).", "Together these used 14 vCPU-hours."]}}